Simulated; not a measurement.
{"title": "The resistivity that dilute Pb adds to Ir", "method": "Plane-wave PAW DFT in our DFT code, at 570 eV with a Fermi–Dirac smearing of 0.1 eV. In a small cell of 64 sites, r²SCAN relaxed each defect from one or more shaken starts with no symmetry, and the lowest end was searched for lower electronic and magnetic states in each functional but LAK, which is run without spin, and only where r²SCAN finds no moment. A moment that gains under 0.01 eV is dropped. That form, and up to two within 0.2 eV of it, were then relaxed with their symmetry held in a large cell of 216 sites at the crystal's own lattice, which chose between them. The resistivity is that of a lone defect in the infinite metal, to all orders in the large cell's self-consistent potential (on 4×4×4 k-points), and is averaged over its equivalent sites and orientations. One at.% is one defect for each 100 of the crystal's atoms. PBEsol, RPBE and LAK take the same structure, scaled to their own volume of the crystal. It's the cold, dilute limit, with no phonons, clusters or Kondo effect, and with no spin–orbit coupling unless that is named.", "our tests": "In our r²SCAN tests on about ten symmetric defects in six good metals, a denser mesh or a smearing of 0.04 eV changed the resistivity by at most 2%, and a cell of half the size by at most 4% (or 5% for one very weak scatterer). On 28 impurities' places, about twice as many fresh starts of the same kinds found nothing lower by more than about 0.01 eV, but other kinds of start often did. The functionals' spread is no bound on the error. Where H, B, C, N, O, F, P, S, Cl or Ar stands for a host atom, it was also searched from farther off that site. That found a lower form or pair at about one site in five, as their records say. Other guests had that search only in a few roomy hosts. About 600 of the searched sites also had a wider search in VASP, which led to a still lower form or pair at about 4% of them, so some of the rest probably have one too.", "lab check": "This method passed its lab check on elemental metals. The main method differed from the measured residual resistivities of 67 solutes and vacancies, in 12 elemental metals, by 30% on average, where our limit for passing is 35%. The 6 vacancies were off by a factor of 1.6 on average (5 too high), and the 12 solutes in cobalt by a factor of 1.6 on average (11 too low). The worst was a magnetic solute, too low by a factor of 4.9 in r²SCAN, but within a quarter in three other functionals. The main method differed from 6 less certain values, among them Ru's only two, by a factor of 2.3 on average. We found no measurement for Rh, Ir or a compound.", "host": {"formula": "Ir", "structure": "fcc", "space group": "Fm-3m (225)", "a, b and c in r²SCAN, Å": [3.846, 3.846, 3.846]}, "defects": [{"defect": "Pb on the Ir site", "the added resistivity in the dilute limit, in µΩ·cm per at.%, as a mean over directions": {"r²SCAN": 4.33, "PBEsol": 4.3, "RPBE": 4.34, "LAK": 4.45}, "the methods' range, as % of their mean": 3, "that resistivity from the small cell, in r²SCAN": {"relaxed": 4.41, "with the host's atoms left on their sites": 4.06, "relaxed, with spin–orbit coupling": 5.0}, "the relaxed defect, in r²SCAN": {"nearest atoms' distances from it, Å (and those of their sites in the perfect crystal)": ["12 Ir at 2.79 (2.72)"], "largest move of a host atom, Å": 0.07, "swelling of the crystal at a fixed number of sites, Å³, from the stress": 7.8, "Bader charge, e": 0.83}, "search": {"starts": 1}}], "series": ["The resistivity of Pb in place of an atom in conductors for wiring", "The resistivity of foreign atoms on the Ir site of Ir"], "structures, in r²SCAN": {"crystal": {"primitive vectors, Å": [[0.0, 1.9228, 1.9228], [1.9228, 0.0, 1.9228], [1.9228, 1.9228, 0.0]], "atoms, Å": ["Ir 0 0 0"], "supercell, in primitive vectors": [[6, 0, 0], [0, 6, 0], [0, 0, 6]]}, "Pb on the Ir site": {"place in the crystal, Å": [0.0, 0.0, 0.0], "nearest atoms, from there": ["Pb 0 0 0", "Ir 1.971 1.971 0", "Ir -1.971 -1.971 0", "Ir 1.971 0 1.971", "Ir 0 -1.971 1.971", "Ir -1.971 0 -1.971", "Ir 0 1.971 -1.971", "Ir 0 1.971 1.971", "Ir -1.971 0 1.971", "Ir -1.971 1.971 0", "Ir 0 -1.971 -1.971", "Ir 1.971 0 -1.971", "Ir 1.971 -1.971 0", "Ir 0 0 3.841", "Ir 0 3.841 0", "Ir -3.841 0 0", "Ir 3.841 0 0", "Ir 0 -3.841 0", "Ir 0 0 -3.841"]}}, "run_times": ["r²SCAN relaxation of the perfect crystal in our DFT code (1 atoms): 4 s on 8 vCPUs (AMD EPYC).", "r²SCAN relaxations from several starts, without symmetry, in our DFT code (64 atoms): 2,638 s on 16 vCPUs (Intel Xeon).", "r²SCAN search for lower electronic states in our DFT code (64 atoms): 325 s on 16 vCPUs (AMD EPYC).", "PBEsol stresses of the perfect crystal, for its volume, in our DFT code (1 atoms): 7 s on 8 vCPUs (AMD EPYC).", "PBEsol search for lower electronic states in our DFT code (64 atoms): 171 s on 16 vCPUs (Intel Xeon).", "RPBE stresses of the perfect crystal, for its volume, in our DFT code (1 atoms): 7 s on 8 vCPUs (AMD EPYC).", "RPBE search for lower electronic states in our DFT code (64 atoms): 260 s on 16 vCPUs (Intel Xeon 6975P-C).", "r²SCAN relaxation in our DFT code (216 atoms): 153 s on 16 vCPUs (Intel Xeon 6975P-C).", "r²SCAN residual resistivity in our DFT code, 3 runs (64 to 216 atoms): 43 to 662 s each on 16 vCPUs (AMD EPYC 9755, AMD EPYC 9R45, Intel Xeon 6975P-C).", "PBEsol residual resistivity in our DFT code (216 atoms): 521 s on 16 vCPUs (Intel Xeon 6975P-C).", "RPBE residual resistivity in our DFT code (216 atoms): 824 s on 16 vCPUs (Intel Xeon 6975P-C).", "LAK stresses of the perfect crystal, for its volume, in our DFT code (1 atoms): 8 s on 8 vCPUs (AMD EPYC).", "LAK residual resistivity in our DFT code (216 atoms): 919 s on 16 vCPUs (Intel Xeon).", "r²SCAN+SOC residual resistivity in our DFT code (64 atoms): 501 s on 16 vCPUs (Intel Xeon 6975P-C).", "r²SCAN single point on the perfect supercell in our DFT code, 2 runs (64 to 216 atoms): 8 to 52 s each on 16 vCPUs (AMD EPYC).", "PBEsol single point on the perfect supercell in our DFT code (216 atoms): 41 s on 16 vCPUs (AMD EPYC).", "RPBE single point on the perfect supercell in our DFT code (216 atoms): 55 s on 16 vCPUs (AMD EPYC).", "r²SCAN stresses of the perfect crystal, for its volume, in our DFT code (1 atoms): 6 s on 8 vCPUs (AMD EPYC)."]}